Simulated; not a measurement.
{"formula": "ScTiAl", "space_group": "P6_3/mmc", "property": "optical response and colour of a metal", "method": {"name": "r²SCAN", "program": "dft", "known_error": "In our tests on 21 metals, its reflectance near 633 nm missed the measured one by 4 percentage points in the median, but by 19 to 28 in copper, TiN and AuAl₂, and in an earlier test by 38 in VN."}, "notes": ["The spectrum is that of independent particles, without local fields or spin–orbit coupling. The free electrons' damping isn't calculated, but taken as 0.1 eV. The transitions between bands are smeared by 0.1 eV, and their lifetimes, which would smooth peaks and dips, are left out.", "A reflectance is a flat surface's at normal incidence, and the colour is that of its mirror reflection in daylight. They and ε are means over polarisations. The film is free-standing and has that mean ε, and the sunlight is AM1.5G. The sphere is far smaller than the wavelength, and a value for a range is a mean over photon energy.", "These are the figures of the magnetic order that is given, and can change much with that order. The plasma energy and colour can be far off if the moments are false.", "The lowest plasmon is taken as the first energy at which ε₁ rises through zero with an ε₂ under 2, or under 5 if that zero is sharp. The strongest peak of energy loss can lie far higher. Over 8 eV ε₁ often grazes zero, so the plasmon can be many eV wide, and another zero could have counted. Its energy hasn't been tested against measurement.", "The remaining notes are on the crystal's structure and ground state.", "r²SCAN can give a metal moments that are too large, or that the real one lacks, and can choose the wrong order."], "values": {"unscreened_plasma_energy_of_free_electrons_eV": 2.16, "least_unscreened_plasma_energy_over_polarisations_eV": 2.05, "polarisation_of_plasmon_and_onset": "along c", "lowest_plasmon_eV": 14.74, "interband_onset_eV": null, "reflectance_percent": {"450 nm": 47, "550 nm": 54, "633 nm": 56, "650 nm": 56}, "permittivity_at_633_nm": {"ε1": -1.7, "ε2": 22}, "interband_ε2": {"0.5 eV": 33, "0.75 eV": 29, "1 eV": 34, "1.25 eV": 40, "1.5 eV": 29, "2 eV": 21, "3 eV": 12, "5 eV": 4.9}, "plasmonic_quality_−ε1/ε2_at_633_nm": 0.08, "colour_CIELAB": {"L*": 79, "a*": -1, "b*": 6, "C*": 7}, "sunlight_absorbed_by_an_opaque_piece_percent": 44, "daylight_through_a_10_nm_film_percent": 25, "width_of_hyperbolic_range_eV": 0.0, "absorption_of_a_small_sphere_in_water_um2_per_um3": {"400 to 700 nm": 18, "700 to 1350 nm": 4.2}, "mean_interband_ε2_from_800_to_2500_nm": 33}, "structure": {"cell": {"a": 4.731, "c": 5.862}, "sites": [["Sc", "2a", 0, 0, 0], ["Ti", "2c", "1/3", "2/3", 0.25], ["Al", "2d", "1/3", "2/3", 0.75]], "relaxed_in": "r²SCAN", "starting_structure": "a calculated one from the Alexandria database"}, "ground_state": {"method": "r²SCAN", "program": "dft", "energy_above_hull_meV_per_atom": 61, "magnetic_order": "ferromagnetic"}, "notes_on_the_results": {"notes": ["The free electrons' plasma energy is 2.16 eV (2.0 across c and 2.4 along c). The plasmon is given for light polarised along c, where the crystal conducts best. That polarisation's ε₁ first rises through zero at 0.33 eV, but with an ε₂ of 47 that is too damped to count as a plasmon. The lowest zero that is sharp, or has little loss, is the plasmon at 14.74 eV.", "Up to 8 eV, the mean ε₂ of the transitions between bands has local peaks of 40 at 1.2 eV and 9.5 at 6.4 eV. For light polarised along c, the ε₂ of the transitions between bands is already over 1 at 0.3 eV, the lowest energy that is looked at, so no onset is given. A clear window, in which it stays under 1 just above the plasmon, is looked for only where the plasmon lies under 5 eV.", "Between 0.5 and 5 eV, a small sphere of it in water absorbs with its most prominent peak at 4.92 eV, where its cross-section for each volume is 86 μm² per μm³ and ε is −2.7 + 5.7i for the polarisation that absorbs most. The sphere's plasmon needs ε₁ near −3.5 and a small ε₂.", "From 2.56 eV to 3.36 eV, ε₁ is negative for one polarisation and positive for another, and that is the widest of several such stretches. But to count as hyperbolic it has to be larger in size than ε₂ in both, and no such range is 0.05 eV wide. Within that stretch it comes nearest at 2.72 eV, where ε is −2.1 + 12i across c and 1.8 + 13i along c."]}, "run_times": {"this_property": ["r²SCAN single point with independent-particle optics (6 atoms, 1,210 k-points, 82 bands, k·p interpolation between the k-points, spin-polarised): 2.9 min on 4 vCPUs (Intel Xeon)."]}}